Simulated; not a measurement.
{"formula": "V2O2BrCl", "space_group": "Pmm2", "property": "magnetic ground state among collinear orders", "method": {"name": "r²SCAN+U+rVV10 (U = 1 eV on V)", "program": "dft", "known_error": "On oxides and halides with a U in our tests, it told rightly whether a magnet has a net moment or is an antiferromagnet in 158 of 184, missed measured ordered moments by 0.3 μB on average, and gave an order to 10 of 11 that really have none. Its competing phases and elements may have used any of our builds. Put on one zero, their energies agreed within 0.13 meV per atom in nine of ten, but about one magnetic run in fifty ended in another state."}, "notes": ["The moments are spins alone, and a site's is that within a sphere whose radius is about 0.4 of its atom's shortest bond.", "A label such as V1 counts that element's sites, in the structure's order.", "In our tests on oxides, the gap in r²SCAN with a U missed measured ones by 0.5 eV on average, and was about as often too wide as too narrow."], "caution": "Some of these results are doubtful; see the notes after them.", "structure": {"cell": {"a": 3.365, "b": 3.756, "c": 8.169}, "sites": [["V", "1a", 0, 0, 0], ["V", "1d", 0.5, 0.5, 0.2232], ["O", "1b", 0, 0.5, 0.0685], ["O", "1c", 0.5, 0, 0.1542], ["Br", "1b", 0, 0.5, 0.4509], ["Cl", "1c", 0.5, 0, 0.793]], "relaxed_in": "r²SCAN+U+rVV10 (U = 1 eV on V)", "starting_structure": "a calculated one from the Open Quantum Materials Database"}, "values": {"magnetic_order": "antiferromagnetic", "kind_of_order_is_decided_in_this_method": true, "net_moment_μB_per_formula_unit": 0.0, "site_moments_μB": {"V1": [1.51, -1.51], "V2": [1.52, -1.52]}, "list_of_orders": [{"order": "the ground state's order (spins opposed in half of the V1–V2 pairs at 3.12 Å, all of the V1–V1 pairs at 3.38 Å, all of the V2–V2 pairs at 3.38 Å, all of the V1–V1 pairs at 3.75 Å and all of the V2–V2 pairs at 3.75 Å)", "energy_meV_per_magnetic_atom": -8.6}, {"order": "spins opposed in half of the V1–V2 pairs at 3.12 Å, none of the V1–V1 pairs at 3.38 Å, all of the V2–V2 pairs at 3.38 Å, all of the V1–V1 pairs at 3.75 Å and all of the V2–V2 pairs at 3.75 Å", "energy_meV_per_magnetic_atom": -8.3}, {"order": "spins opposed in half of the V1–V2 pairs at 3.12 Å, half of the V1–V1 pairs at 3.38 Å, half of the V2–V2 pairs at 3.38 Å, all of the V1–V1 pairs at 3.75 Å and all of the V2–V2 pairs at 3.75 Å", "energy_meV_per_magnetic_atom": -7.8}, {"order": "parallel spins", "energy_meV_per_magnetic_atom": 0}]}, "ground_state": {"method": "r²SCAN+U+rVV10", "program": "dft", "energy_above_hull_meV_per_atom": 2}, "notes_on_the_results": {"notes": ["By their coarse meshes of k-points, the list's energies can be several meV off.", "Spins are opposed in half of the V1–V2 pairs at 3.11 Å and in all of the V1–V1 pairs at 3.37 Å. The spins form alternating (110) layers, 2.5 Å apart. The pairs that O bridges at over 140° are V–O–V at 3.76 Å (147°), all opposed.", "This is the lowest state found from 12 collinear starts. The list's distances and energies, per V, are from rougher runs with fewer k-points, on the structure relaxed from parallel spins. With the two compared states relaxed and with the full k-points, this state lies 10.3 meV per V below parallel spins. The list leaves out further states, from −6.3 up.", "In its magnetic order, a distortion strains the crystal by up to 0.4%, which is averaged out in the structure that is given.", "The electrons with a U may settle in several states, and this is the lowest that a search found in this cell."]}}